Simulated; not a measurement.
{"material": "amorphous Ge₀.₉Ti₀.₁O₂ on monolayer WS₂", "family": "amorphous insulators on monolayer channels", "design": {"channel": "WS2", "host": "Ge", "guest": "Ti", "share": 0.1, "nitrogen": 0}, "what": "one periodic stack of amorphous Ge₀.₉Ti₀.₁O₂ and monolayer WS₂, with two interfaces", "formula": "Ti4W12Ge37H8O86S24", "method": "A stack is periodic, with one perfect trigonal prismatic sheet of 12 formula units between the two faces of a film of the insulator. The film was melted and quenched alone by the learned potential PET-MAD, with every mass set to 25 u, and four hydrogens on each face, which extra anions balance (two H₂O in an oxide). Restraints kept it within 21 Å, the anions apart, and each hydrogen on an anion near its face. That potential, with D3's dispersion, laid the sheet on the film and set the stack's height. Then r²SCAN+rVV10 relaxed its atoms for up to about eight steps at Γ, and r²SCAN at one other k-point lined up the sheet and the film's middle by the potentials at their atoms. The insulator's edges are medians over 6 cells of the glass alone, which PET-MAD quenched and r²SCAN relaxed. They are from PBE0 with 1/ε∞ of exact exchange, in one snapshot of PET-MAD's zero-point and 300 K vibrations. The sheet is cut from the 2H crystal, as r²SCAN+rVV10 relaxes that. Its edges are the free sheet's in HSE06, each moved as spin–orbit coupling moves r²SCAN's. The code is our DFT code, but for the crystal, the spin–orbit shifts and the glass's ε∞, which are VASP's.", "check_against_measurements": {"summary": "This method failed its check, against 20 barriers for holes by photoemission on MoS₂ and WS₂ of one or more layers. A change of insulator was 1.31 eV off (root mean square), where 0.5 was allowed and predicting no change gives 1.28. The values were 1.0 eV off, and the worst, one each of TiO₂ and ZnO, 2.5 eV. Three changes of channel on silica were 0.95 eV off, against 0.57. Six conduction edges by internal photoemission were from 0.4 eV too low to 1.4 eV too high. These figures are from before hydrogen was tethered to the anions in the melt. The channel's gap, which the barrier for electrons subtracts, is unchecked, as are the density, the permittivity and the bonds.", "properties": {}}, "caveats": ["The barriers rest on the dipoles of the film's faces, which the potential and the assumed amount of hydrogen set, and the standard errors leave that out. The potential feels no long-range field, and nothing keeps a film unpolarised. So a stack's barriers are for the film's middle, between faces whose own can differ by 2 eV. An insulator that is grown on a sheet may meet it quite differently, and its screening of the sheet's gap isn't included.", "A stack has a gap if r²SCAN gives it over 0.3 eV at its one k-point. The others are averaged in, and the mean is unsound if they are the majority.", "By our own rule, a cell is partly crystallised if its cations' strongest Bragg peak is over half a perfect crystal's. Glassy ones have 0.15 to 0.4 of it, and some lie between.", "The hybrid's gaps of these glasses can miss those of real films by about 2 eV either way. Silica's is 9.9 eV against a measured 8.9 (Afanas'ev and Stesmans, 2000).", "The quick quench leaves defects in some films, such as molecules of water, or silicon with under four anions."], "this_stack": {"electron_barrier_ev": 0.175, "hole_barrier_ev": 4.479, "r2scan_gap_at_one_k_point_ev": 1.202}, "mean_of_all_stacks": {"electron_barrier_ev": 0.272, "hole_barrier_ev": 4.384, "percent_with_a_gap": 100.0}, "partly_crystallised": false, "strongest_bragg_peak_of_the_cations": 0.23, "closest_pair_across_without_hydrogen": {"atoms": "S–O", "angstrom": 3.01}, "hydrogens_on_no_anion": 0, "oxygens_with_two_or_more_hydrogens": 1, "quench_ps": 15.3, "structure_from_learned_potential": {"lattice_angstrom": [[10.97, 0.0, 0.0], [-5.485, 9.5, 0.0], [0.0, 0.0, 28.466]], "sites_fractional": [["W", 0.1568, 0.6567, 0.0559], ["S", 0.8252, 0.3257, 0.0007], ["S", 0.8256, 0.3252, 0.1106], ["W", 0.3253, 0.993, 0.0563], ["S", 0.9923, 0.6591, 0.001], ["S", 0.9921, 0.6589, 0.1109], ["W", 0.1587, 0.1587, 0.0563], ["S", 0.8257, 0.8254, 0.0009], ["S", 0.8252, 0.8265, 0.1106], ["W", 0.3256, 0.4924, 0.0562], ["S", 0.9926, 0.1587, 0.0009], ["S", 0.9915, 0.1595, 0.1103], ["W", 0.4941, 0.8256, 0.0562], ["S", 0.1597, 0.4926, 0.0009], ["S", 0.1583, 0.4921, 0.1106], ["W", 0.4923, 0.325, 0.0562], ["S", 0.1586, 0.9924, 0.0017], ["S", 0.1581, 0.9915, 0.1112], ["W", 0.6587, 0.6586, 0.0559], ["S", 0.3254, 0.3253, 0.0015], ["S", 0.3258, 0.3262, 0.1111], ["W", 0.8251, 0.9923, 0.0555], ["S", 0.4921, 0.6589, 0.0012], ["S", 0.4926, 0.6595, 0.111], ["W", 0.6588, 0.1587, 0.0557], ["S", 0.3272, 0.8251, 0.0027], ["S", 0.3237, 0.8237, 0.1099], ["W", 0.8255, 0.4922, 0.0559], ["S", 0.4913, 0.158, 0.0011], ["S", 0.4926, 0.1581, 0.111], ["W", 0.9918, 0.825, 0.056], ["S", 0.6585, 0.4917, 0.0011], ["S", 0.6591, 0.4924, 0.1109], ["W", 0.9921, 0.3259, 0.0555], ["S", 0.6585, 0.9921, 0.0006], ["S", 0.6594, 0.9931, 0.1101], ["Ti", 0.6405, 0.0288, 0.5532], ["Ge", 0.4093, 0.5452, 0.4149], ["O", 0.8305, 0.8655, 0.6625], ["Ge", 0.7124, 0.9305, 0.661], ["O", 0.4873, 0.6905, 0.8361], ["O", 0.3597, 0.2723, 0.3083], ["O", 0.2872, 0.3453, 0.6132], ["Ti", 0.0708, 0.9948, 0.7864], ["O", 0.092, 0.1309, 0.659], ["Ge", 0.2315, 0.0044, 0.4072], ["O", 0.9195, 0.9586, 0.4996], ["Ge", 0.4659, 0.8364, 0.8231], ["O", 0.7809, 0.079, 0.6973], ["Ge", 0.9695, 0.1369, 0.4963], ["O", 0.2157, 0.8649, 0.9175], ["Ge", 0.0301, 0.9073, 0.5273], ["O", 0.6877, 0.9588, 0.602], ["O", 0.8044, 0.4961, 0.791], ["O", 0.7927, 0.1887, 0.7863], ["O", 0.6832, 0.7006, 0.5535], ["O", 0.1082, 0.8887, 0.675], ["O", 0.4572, 0.3048, 0.4061], ["O", 0.0699, 0.1987, 0.3457], ["Ge", 0.6151, 0.737, 0.5046], ["Ge", 0.7717, 0.3859, 0.366], ["O", 0.5243, 0.4412, 0.8174], ["O", 0.0991, 0.4088, 0.3803], ["O", 0.5853, 0.9803, 0.8571], ["O", 0.9995, 0.6886, 0.8547], ["O", 0.4873, 0.5321, 0.3622], ["O", 0.3175, 0.587, 0.2098], ["Ge", 0.1728, 0.8315, 0.8581], ["O", 0.9675, 0.5982, 0.699], ["O", 0.5103, 0.9036, 0.7665], ["O", 0.1683, 0.4709, 0.2926], ["Ti", 0.1375, 0.6105, 0.5634], ["O", 0.1616, 0.1088, 0.4224], ["O", 0.0607, 0.5658, 0.4466], ["Ge", 0.0907, 0.7219, 0.4733], ["Ge", 0.8726, 0.3023, 0.5682], ["O", 0.489, 0.9232, 0.1988], ["O", 0.1282, 0.8253, 0.4231], ["O", 0.3343, 0.1225, 0.5817], ["O", 0.9786, 0.1993, 0.441], ["Ge", 0.8811, 0.1319, 0.7492], ["Ge", 0.0106, 0.9506, 0.6462], ["O", 0.0134, 0.9194, 0.5868], ["Ge", 0.7981, 0.5121, 0.6766], ["O", 0.8685, 0.3362, 0.3322], ["Ge", 0.4723, 0.9398, 0.2594], ["O", 0.2897, 0.7821, 0.8344], ["O", 0.638, 0.2612, 0.8493], ["O", 0.2761, 0.3847, 0.4352], ["O", 0.8395, 0.1652, 0.524], ["O", 0.204, 0.9868, 0.505], ["O", 0.7538, 0.7113, 0.8247], ["Ge", 0.1606, 0.5828, 0.3956], ["O", 0.6245, 0.8937, 0.5039], ["O", 0.96, 0.7339, 0.506], ["O", 0.9932, 0.87, 0.3608], ["O", 0.413, 0.0629, 0.2632], ["O", 0.538, 0.8143, 0.6778], ["O", 0.0538, 0.2711, 0.7362], ["O", 0.2849, 0.0035, 0.3495], ["O", 0.5423, 0.6154, 0.4609], ["O", 0.6953, 0.2087, 0.5802], ["O", 0.1733, 0.9798, 0.8361], ["Ge", 0.6462, 0.5775, 0.599], ["Ge", 0.4072, 0.2869, 0.6058], ["O", 0.459, 0.9816, 0.5446], ["O", 0.8016, 0.5944, 0.6225], ["O", 0.8543, 0.5654, 0.3834], ["Ge", 0.1608, 0.3414, 0.5766], ["O", 0.5418, 0.6415, 0.7468], ["Ge", 0.9775, 0.8982, 0.2995], ["Ge", 0.1785, 0.2353, 0.7091], ["Ge", 0.7144, 0.1542, 0.8426], ["O", 0.1259, 0.1901, 0.8327], ["Ge", 0.0238, 0.3234, 0.3202], ["O", 0.5421, 0.5908, 0.6434], ["Ge", 0.4899, 0.3757, 0.3492], ["O", 0.1322, 0.0237, 0.2711], ["O", 0.261, 0.7602, 0.711], ["O", 0.5494, 0.2448, 0.758], ["O", 0.742, 0.3325, 0.6733], ["Ge", 0.9871, 0.7049, 0.3512], ["Ge", 0.2308, 0.6187, 0.2567], ["O", 0.6421, 0.0153, 0.283], ["O", 0.6627, 0.5053, 0.7126], ["O", 0.845, 0.2043, 0.8857], ["O", 0.3929, 0.0381, 0.4349], ["Ge", 0.5247, 0.2165, 0.4378], ["Ti", 0.5627, 0.221, 0.6962], ["Ge", 0.1217, 0.7373, 0.6751], ["O", 0.9447, 0.2158, 0.269], ["O", 0.5084, 0.2307, 0.499], ["O", 0.9997, 0.2964, 0.6049], ["Ge", 0.5783, 0.6213, 0.8055], ["O", 0.1245, 0.2237, 0.5301], ["O", 0.457, 0.2792, 0.6633], ["Ge", 0.8054, 0.0463, 0.2618], ["O", 0.7989, 0.0174, 0.2008], ["Ge", 0.4427, 0.8749, 0.7098], ["O", 0.234, 0.5168, 0.5587], ["O", 0.9082, 0.0055, 0.7767], ["O", 0.332, 0.4004, 0.7115], ["O", 0.9531, 0.4761, 0.55], ["O", 0.2096, 0.7403, 0.5179], ["O", 0.1093, 0.651, 0.2279], ["O", 0.9938, 0.8078, 0.7695], ["O", 0.4844, 0.036, 0.6844], ["Ge", 0.299, 0.0922, 0.2975], ["Ge", 0.5118, 0.522, 0.701], ["Ge", 0.8865, 0.6725, 0.8084], ["O", 0.1983, 0.1158, 0.7451], ["O", 0.9557, 0.7249, 0.2899], ["O", 0.3432, 0.6607, 0.4078], ["Ge", 0.63, 0.3648, 0.8038], ["O", 0.3592, 0.7754, 0.285], ["Ge", 0.127, 0.2483, 0.4044], ["O", 0.1512, 0.6938, 0.6192], ["O", 0.8326, 0.9143, 0.2874], ["O", 0.1268, 0.6689, 0.3496], ["O", 0.6959, 0.2777, 0.4168], ["O", 0.5481, 0.4131, 0.5727], ["Ge", 0.3779, 0.0772, 0.5277], ["O", 0.6393, 0.3772, 0.3285], ["H", 0.3239, 0.5047, 0.2169], ["H", 0.0566, 0.6782, 0.2491], ["H", 0.8852, 0.09, 0.187], ["H", 0.4, 0.8531, 0.1859], ["H", 0.9167, 0.1833, 0.8757], ["H", 0.291, 0.8475, 0.9253], ["H", 0.1443, 0.2707, 0.8136], ["H", 0.2147, 0.2126, 0.8469]]}, "structure_after_r2scan": {"lattice_angstrom": [[10.97, 0.0, 0.0], [-5.485, 9.5, 0.0], [0.0, 0.0, 28.466]], "sites_fractional": [["W", 0.1475, 0.6583, 0.0574], ["S", 0.8152, 0.3263, 0.0019], ["S", 0.8151, 0.3262, 0.1123], ["W", 0.3151, 0.9932, 0.0576], ["S", 0.9822, 0.6599, 0.002], ["S", 0.9816, 0.6594, 0.1126], ["W", 0.1489, 0.1597, 0.0576], ["S", 0.8156, 0.8259, 0.002], ["S", 0.8155, 0.8263, 0.1123], ["W", 0.3153, 0.4932, 0.0576], ["S", 0.9824, 0.1596, 0.002], ["S", 0.9815, 0.1598, 0.1122], ["W", 0.483, 0.8263, 0.0577], ["S", 0.1489, 0.4929, 0.0021], ["S", 0.1476, 0.4922, 0.1125], ["W", 0.4822, 0.3261, 0.0574], ["S", 0.1487, 0.994, 0.0026], ["S", 0.1484, 0.9928, 0.1128], ["W", 0.649, 0.6595, 0.0572], ["S", 0.3154, 0.3265, 0.0025], ["S", 0.3158, 0.3267, 0.1127], ["W", 0.8152, 0.9926, 0.057], ["S", 0.4821, 0.6595, 0.0023], ["S", 0.4831, 0.6598, 0.1127], ["W", 0.6484, 0.1595, 0.057], ["S", 0.3163, 0.8255, 0.0035], ["S", 0.314, 0.825, 0.1123], ["W", 0.8155, 0.4931, 0.0572], ["S", 0.4812, 0.1592, 0.0021], ["S", 0.4823, 0.1593, 0.1126], ["W", 0.9822, 0.8263, 0.0573], ["S", 0.6485, 0.4926, 0.0021], ["S", 0.6491, 0.493, 0.1124], ["W", 0.9818, 0.3264, 0.0571], ["S", 0.6484, 0.9926, 0.0019], ["S", 0.6497, 0.9939, 0.112], ["Ti", 0.6339, 0.0213, 0.5512], ["Ge", 0.4134, 0.5435, 0.4148], ["O", 0.837, 0.871, 0.6623], ["Ge", 0.7135, 0.9294, 0.658], ["O", 0.5128, 0.7056, 0.8346], ["O", 0.3691, 0.2748, 0.304], ["O", 0.2991, 0.353, 0.6077], ["Ti", 0.0833, 0.0105, 0.7834], ["O", 0.1086, 0.1361, 0.6546], ["Ge", 0.2137, 0.9941, 0.4044], ["O", 0.9084, 0.9487, 0.4973], ["Ge", 0.4852, 0.8475, 0.8227], ["O", 0.785, 0.0879, 0.6888], ["Ge", 0.9632, 0.1295, 0.4954], ["O", 0.2246, 0.8983, 0.913], ["Ge", 0.0197, 0.8988, 0.526], ["O", 0.68, 0.9437, 0.5985], ["O", 0.8222, 0.5124, 0.784], ["O", 0.8024, 0.2014, 0.7765], ["O", 0.6907, 0.7, 0.5506], ["O", 0.1205, 0.8937, 0.669], ["O", 0.4506, 0.3011, 0.4021], ["O", 0.0735, 0.1966, 0.347], ["Ge", 0.6267, 0.7407, 0.5017], ["Ge", 0.7747, 0.39, 0.3678], ["O", 0.5479, 0.4552, 0.8152], ["O", 0.1104, 0.4089, 0.3809], ["O", 0.6102, 0.997, 0.8535], ["O", 0.0232, 0.7015, 0.8477], ["O", 0.4858, 0.5319, 0.3608], ["O", 0.3274, 0.6078, 0.2137], ["Ge", 0.1945, 0.8475, 0.8546], ["O", 0.9723, 0.6052, 0.6989], ["O", 0.5219, 0.9137, 0.7656], ["O", 0.1687, 0.4635, 0.2917], ["Ti", 0.1319, 0.6007, 0.5649], ["O", 0.1606, 0.1089, 0.4253], ["O", 0.0664, 0.5592, 0.4497], ["Ge", 0.0875, 0.7148, 0.4745], ["Ge", 0.8683, 0.2926, 0.5703], ["O", 0.4815, 0.9016, 0.202], ["O", 0.13, 0.8108, 0.4219], ["O", 0.3322, 0.122, 0.5766], ["O", 0.9806, 0.2023, 0.4414], ["Ge", 0.8923, 0.1452, 0.7394], ["Ge", 0.0158, 0.954, 0.6444], ["O", 0.0001, 0.9169, 0.5847], ["Ge", 0.8055, 0.5176, 0.6744], ["O", 0.8744, 0.3385, 0.3365], ["Ge", 0.4721, 0.9321, 0.2617], ["O", 0.3119, 0.7896, 0.8378], ["O", 0.675, 0.2824, 0.8454], ["O", 0.2813, 0.3853, 0.4375], ["O", 0.8359, 0.1607, 0.5239], ["O", 0.1915, 0.9732, 0.5035], ["O", 0.7769, 0.7271, 0.8212], ["Ge", 0.1655, 0.5799, 0.3981], ["O", 0.6254, 0.8926, 0.5009], ["O", 0.9514, 0.7257, 0.5041], ["O", 0.0181, 0.8847, 0.3665], ["O", 0.421, 0.062, 0.2629], ["O", 0.5407, 0.8167, 0.6775], ["O", 0.0589, 0.2869, 0.7236], ["O", 0.3016, 0.0163, 0.3507], ["O", 0.5527, 0.6159, 0.4588], ["O", 0.6901, 0.1968, 0.581], ["O", 0.2033, 0.9901, 0.8251], ["Ge", 0.6547, 0.5801, 0.5969], ["Ge", 0.4116, 0.2837, 0.6029], ["O", 0.4561, 0.9811, 0.5394], ["O", 0.8127, 0.6042, 0.621], ["O", 0.8581, 0.567, 0.3889], ["Ge", 0.1583, 0.3311, 0.5749], ["O", 0.5582, 0.6512, 0.745], ["Ge", 0.9861, 0.903, 0.3046], ["Ge", 0.1886, 0.248, 0.7045], ["Ge", 0.7369, 0.1652, 0.834], ["O", 0.0843, 0.1427, 0.838], ["Ge", 0.0262, 0.321, 0.321], ["O", 0.5548, 0.6032, 0.6406], ["Ge", 0.4934, 0.3789, 0.3462], ["O", 0.1367, 0.0201, 0.2732], ["O", 0.268, 0.7708, 0.7124], ["O", 0.5641, 0.2532, 0.7565], ["O", 0.7497, 0.3385, 0.6692], ["Ge", 0.9968, 0.7085, 0.3588], ["Ge", 0.226, 0.6192, 0.2602], ["O", 0.6389, 0.0043, 0.2883], ["O", 0.6606, 0.4981, 0.7082], ["O", 0.8871, 0.2004, 0.8679], ["O", 0.3755, 0.0344, 0.437], ["Ge", 0.5134, 0.2115, 0.435], ["Ti", 0.5712, 0.2287, 0.6943], ["Ge", 0.1291, 0.7405, 0.6751], ["O", 0.9374, 0.2101, 0.2717], ["O", 0.5023, 0.2323, 0.4961], ["O", 0.9985, 0.285, 0.6047], ["Ge", 0.6005, 0.6344, 0.8036], ["O", 0.117, 0.2071, 0.5301], ["O", 0.4538, 0.2712, 0.6609], ["Ge", 0.8031, 0.037, 0.2671], ["O", 0.7977, 0.991, 0.208], ["Ge", 0.4503, 0.8827, 0.7098], ["O", 0.2219, 0.5031, 0.5545], ["O", 0.9201, 0.0182, 0.765], ["O", 0.3406, 0.415, 0.7053], ["O", 0.945, 0.4685, 0.5545], ["O", 0.2011, 0.7361, 0.5212], ["O", 0.0935, 0.6392, 0.2341], ["O", 0.0056, 0.8242, 0.7632], ["O", 0.4938, 0.0429, 0.6835], ["Ge", 0.3077, 0.0932, 0.2965], ["Ge", 0.521, 0.5336, 0.6983], ["Ge", 0.9084, 0.6883, 0.8028], ["O", 0.2113, 0.1379, 0.7437], ["O", 0.9546, 0.7259, 0.2985], ["O", 0.348, 0.6606, 0.4103], ["Ge", 0.6521, 0.3794, 0.8004], ["O", 0.3506, 0.7751, 0.2898], ["Ge", 0.1315, 0.2506, 0.4056], ["O", 0.1595, 0.6818, 0.622], ["O", 0.838, 0.9169, 0.2982], ["O", 0.125, 0.6572, 0.3511], ["O", 0.6861, 0.2721, 0.4155], ["O", 0.5609, 0.4118, 0.5732], ["Ge", 0.3701, 0.0726, 0.5218], ["O", 0.6506, 0.3911, 0.3285], ["H", 0.3116, 0.5136, 0.2106], ["H", 0.0417, 0.666, 0.2557], ["H", 0.8627, 0.0734, 0.1901], ["H", 0.4541, 0.8033, 0.1975], ["H", 0.8622, 0.1631, 0.8994], ["H", 0.2663, 0.8531, 0.9309], ["H", 0.0116, 0.1651, 0.8482], ["H", 0.1621, 0.1826, 0.8597]]}, "definitions": "The barrier for holes is the channel's valence edge less the insulator's, and that for electrons is the insulator's conduction edge less the channel's. By our own rule, the glass's valence edge passes over one filled level for every 20 anions, which in oxides usually puts it 0.2 to 0.7 eV under the highest, and with nitrogen can put it further. Its conduction edge passes over up to as many empty levels that are spread over fewer than ten atoms.", "run_times": ["r²SCAN and HSE06 on the channel in our DFT code, 2 runs (3 to 12 atoms): 22 to 28 s each on 16 vCPUs (AMD EPYC, Intel Xeon).", "melt, quench and vibrations of the glass with PET-MAD, 6 runs (114 atoms): 1,868 to 2,656 s each on 4 vCPUs (AMD EPYC).", "r²SCAN relaxation of the glass in our DFT code, 6 runs (114 atoms): 169 to 753 s each on 16 vCPUs (AMD EPYC).", "levels of the glass in our DFT code, once with HSE06 and twice with dielectric-dependent PBE0, 6 runs (114 atoms): 479 to 889 s each on 16 vCPUs (AMD EPYC, Intel Xeon).", "melt and quench of the film with PET-MAD, 16 runs (135 atoms): 2,053 to 2,672 s each on 4 vCPUs (AMD EPYC).", "relaxation of the sheet on the film with PET-MAD and D3, 16 runs (171 atoms): 471 to 652 s each on 4 vCPUs (AMD EPYC).", "r²SCAN+rVV10 relaxation of the stack in our DFT code, 16 runs (171 atoms): 88 to 171 s each on 16 vCPUs (AMD EPYC, Intel Xeon)."]}